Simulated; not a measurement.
{"formula": "Y6Bi2AsTe3", "space_group": "C2/m", "property": "orbital make-up of the electronic states", "method": {"name": "r²SCAN+rVV10, with Löwdin's projections of the states", "program": "our DFT code", "known_error": "In our tests on 61 crystals, our DFT code and VASP agreed within 0.05 eV on a centre and 1 point on a share nine times in ten, but another choice of orbitals often changes a share by 10 to 60% of itself, and typically moves a centre by 0.1 eV, or by 0.3 for an early metal's d and 0.7 for a metal's p."}, "notes": ["Our DFT code projects the states on free atoms' orbitals, made orthogonal by Löwdin's method, and our own script averages over energy, so counts and shares are approximate.", "A shell's centre is the mean energy of the middle 80% of its filled states, over all its element's atoms, and its marks are the means around their 10% and 90% points. Its count includes its share of the bonds, so a formally empty shell has one too.", "Energies are from the Fermi level, and states are counted down to −17 eV. A shell may have gaps between its marks, so its centre is a mean and needn't be a level. Weight in a distant band can pull a mark far out, and the centre too.", "Densities of states are of both spins, and are converged to about 5%, except beside narrow peaks and in dips. Those at the Fermi level are averaged over about 0.1 eV, so beside a steep edge they take in its tail.", "The rest of the states lies in shells that aren't named, such as most elements' outer s, or in no orbital, as between the atoms. Most metals' empty p shells aren't projected on, so their neighbours' counts and shares take in part of that weight.", "The d shell of Y is wide enough to take in part of the neighbours' states, so its weight in the filled states and at the Fermi level can be too high.", "These states are calculated without spin–orbit coupling, which would split Bi 6p and Te 5p."], "values": {"filled_shells": {"Y 4d": {"electrons_per_atom": 2.1, "centre_eV": null, "lower_mark_eV": null, "upper_mark_eV": -0.4}, "Bi 6s": {"electrons_per_atom": 1.6, "centre_eV": -11.47, "lower_mark_eV": -11.7, "upper_mark_eV": -11.0}, "Bi 6p": {"electrons_per_atom": 3.9, "centre_eV": -2.86, "lower_mark_eV": -4.6, "upper_mark_eV": -1.9}, "As 4s": {"electrons_per_atom": 1.5, "centre_eV": -11.49, "lower_mark_eV": -11.7, "upper_mark_eV": -11.3}, "As 4p": {"electrons_per_atom": 3.9, "centre_eV": -3.46, "lower_mark_eV": -4.7, "upper_mark_eV": -2.7}, "Te 5s": {"electrons_per_atom": 1.6, "centre_eV": -12.63, "lower_mark_eV": -13.0, "upper_mark_eV": -12.1}, "Te 5p": {"electrons_per_atom": 4.6, "centre_eV": -4.3, "lower_mark_eV": -5.4, "upper_mark_eV": -2.9}}, "states_at_the_fermi_level_per_eV_per_atom": 0.35, "mean_states_per_eV_per_atom_in_ranges_from_the_fermi_level": {"−1.5 to 0 eV": 0.18, "−0.3 to 0 eV": 0.38, "0 to 0.3 eV": 0.3, "0 to 1.5 eV": 0.64}, "shares_at_the_fermi_level_percent": {"Y 4d": 85, "Te 5p": 5, "Bi 6p": 4, "As 4p": 1, "the rest": 5}, "states_at_the_fermi_level_per_eV_per_atom_of_its_element": {"Y 4d": 0.59, "Bi 6s": 0.005, "Bi 6p": 0.083, "As 4s": 0.003, "As 4p": 0.033, "Te 5s": 0.003, "Te 5p": 0.067}}, "structure": {"cell": {"a": 19.005, "b": 4.32, "c": 8.717, "beta": 103.19}, "sites": [["Y", "4i", 0.1523, 0, 0.0772], ["Y", "4i", 0.1649, 0, 0.5814], ["Y", "4i", 0.4992, 0, 0.221], ["Bi", "4i", 0.333, 0, 0.6666], ["As", "2a", 0, 0, 0], ["Te", "2c", 0, 0, 0.5], ["Te", "4i", 0.3293, 0, 0.1635]], "relaxed_in": "r²SCAN+rVV10", "starting_structure": "a calculated one from the Alexandria database"}, "ground_state": {"method": "r²SCAN+rVV10", "program": "our DFT code", "energy_above_hull_meV_per_atom": 18, "magnetic_order": "none"}, "notes_on_the_results": {"notes": ["Part of Y 4d lies far down, among the s bands, which pull its lower mark down to −8.9 eV, and can pull its centre too, which comes out at −3.20 eV, so neither is given as a value.", "Within 1.5 eV of the Fermi level the density of states, per eV and atom and averaged over about 0.1 eV, is highest (1.05) at the upper end of that range. Within 1.5 eV of the Fermi level it is lowest (0.040) at −1.25 eV."]}, "run_times": {"this_property": ["Our DFT code, r²SCAN+rVV10 single point with density of states (12 atoms, 405 k-points, 2,048-point k-mesh for the density of states): 2.4 min on 16 vCPUs (AMD EPYC)."]}}